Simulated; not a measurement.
{"formula": "NaBa2AlP3", "space_group": "C2/m", "property": "spin–orbit splittings at the band edges", "method": {"name": "r²SCAN with spin–orbit coupling", "program": "dft", "known_error": "In our tests on 11 semiconductors with no atom heavier than tellurium, r²SCAN's split-off energies were typically 5% under the measured ones (in Carrier and Wei, arXiv:cond-mat/0403409), while its gaps are usually too narrow, and its spin splittings have had only one test against measurement (Sakano et al., arXiv:1205.3005)."}, "notes": ["The bands, and so the gap, were made self-consistent with spin–orbit coupling, with no atom moved.", "The crystal has an inversion, which with time reversal keeps every level twofold, so no band's spins are split.", "Coordinates of k are in the reciprocal axes of the conventional cell."], "caution": "The crystal's structure or ground state is in some doubt; see the notes after the results.", "structure": {"cell": {"a": 13.816, "b": 9.311, "c": 12.074, "beta": 107.51}, "sites": [["Na", "4g", 0, 0.2007, 0], ["Na", "4i", 0.1461, 0, 0.2245], ["Ba", "4e", 0.25, 0.25, 0], ["Ba", "4f", 0.25, 0.25, 0.5], ["Ba", "8j", 0.0289, 0.2763, 0.6865], ["Al", "4i", 0.1962, 0, 0.7382], ["Al", "4i", 0.4075, 0, 0.8838], ["P", "4i", 0.085, 0, 0.5191], ["P", "4i", 0.0872, 0, 0.8621], ["P", "4i", 0.4162, 0, 0.0886], ["P", "4i", 0.416, 0, 0.4864], ["P", "8j", 0.1855, 0.302, 0.2267]], "relaxed_in": "r²SCAN+rVV10", "starting_structure": "a guess, made by putting other elements into another crystal's structure, and relaxing or resizing it with learned potentials"}, "values": {"r²SCAN_gap_without_the_coupling_eV": 0.45, "r²SCAN_gap_with_the_coupling_eV": 0.45, "valence_top_at": "zone-boundary point k = (1, 0, 0)", "conduction_bottom_at": "zone-boundary point k = (1, 0, 0)", "valence_spin_splitting_meV": 0, "valence_spin_splitting_coefficient_α_eV_Å": 0, "conduction_spin_splitting_meV": 0, "conduction_spin_splitting_coefficient_α_eV_Å": 0}, "ground_state": {"method": "r²SCAN+rVV10", "program": "dft", "energy_above_hull_meV_per_atom": 0, "magnetic_order": "none"}, "notes_on_the_results": {"notes": ["Without the coupling, neither edge is a threefold level that lies clear of the other bands, so no split-off energy is given.", "The remaining notes are on the crystal's structure and ground state.", "In r²SCAN+rVV10, a gap as narrow as this crystal's is often half the real one, or less."]}, "run_times": {"this_property": ["r²SCAN single point (28 atoms, 16 k-points): 15 s on 4 vCPUs (AMD EPYC).", "r²SCAN single point (28 atoms, 63 k-points): 16 s on 16 vCPUs (Intel Xeon).", "r²SCAN single point with band energies, 2 runs (28 atoms, 30 k-points): 15 s (bands at 12 k-points) and 32 s (bands at 76 k-points) on 16 vCPUs (Intel Xeon).", "r²SCAN+SOC single point with band energies (28 atoms, 24 k-points, with a search for the band edges over many further k-points): 69 s on 16 vCPUs (Intel Xeon).", "Together these used 36 vCPU-minutes."]}}